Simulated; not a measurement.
{"formula": "Sb(TeO3)Cl", "space_group": "Pnma", "property": "band gap", "method": {"name": "HSE06, without phonons or spin–orbit coupling, but for the values that name the coupling", "program": "dft"}, "notes": ["HSE06's band edges were sought on its k-mesh, at points where the ground state's bands lie at or near their edges, and where its own levels pointed to a narrower gap. So a place that symmetry doesn't fix is usually taken from those bands, and is only rough.", "The change that spin–orbit coupling makes to the gap is from HSE06 made self-consistent with it.", "Coordinates of k are in the reciprocal axes of the conventional cell."], "values": {"band_gap_eV": 4.48, "gap_type": "indirect", "valence_top_at": "Γ", "conduction_bottom_at": "near k = (0.22, 0, 0.41)", "least_direct_gap_eV": 4.56, "least_direct_gap_at": "near k = (0, 0.16, 0)", "band_gap_with_spin_orbit_eV": 4.42, "least_direct_gap_with_spin_orbit_eV": 4.48}, "structure": {"cell": {"a": 11.17, "b": 5.409, "c": 7.197}, "sites": [["Sb", "4c", 0.2487, 0.25, 0.0773], ["Te", "4c", 0.4297, 0.25, 0.6761], ["Cl", "4c", 0.0787, 0.25, 0.4003], ["O", "4c", 0.2798, 0.25, 0.8003], ["O", "8d", 0.1249, 0.5027, 0.0075]], "relaxed_in": "r²SCAN+rVV10", "starting_structure": "a calculated one from the Materials Project"}, "ground_state": {"method": "r²SCAN+rVV10", "program": "dft", "energy_above_hull_meV_per_atom": 0, "band_gap_eV": 3.74, "band_gap_with_spin_orbit_eV": 3.68, "magnetic_order": "none"}, "notes_on_the_results": {"on_the_method": {"known_error": "In our tests on crystals other than halides to which it gave 4 to 6 eV, HSE06 missed 14 measured band gaps by 0.4 eV on average, nearly always too narrow, and 28 edges of absorption by as much, either way."}}, "run_times": {"this_property": ["HSE06 single point with band energies, 2 runs (24 atoms): 30 s (12 k-points, bands at 2 k-points) and 40 s (18 k-points, bands at 8 k-points) on 16 vCPUs (Intel Xeon).", "HSE06+SOC single point with band energies (24 atoms, 12 k-points, bands at 2 k-points): 81 s on 32 vCPUs (AMD EPYC).", "Together these used 62 vCPU-minutes."]}}